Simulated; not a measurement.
{"formula": "Sc4CuGa3", "space_group": "Pmm2", "property": "electric field gradients and quadrupole couplings", "method": {"name": "r²SCAN", "program": "dft", "known_error": "In our tests on 74 crystals, none a known magnet or with a U, 83 quadrupole couplings lay typically 10% from the measured ones, but small ones can be far off, and in four salts with nearly degenerate d orbitals Fe's Mössbauer splittings were mostly 1.6 to 3 times too large."}, "notes": ["The gradients are for atoms at rest. Vzz is the tensor's principal value of largest size. A coupling is the size of eQVzz/h, for the isotope's tabulated quadrupole moment Q (Stone, IAEA, INDC(NDS)-0833, 2021). A site's number counts its element's sites in the structure's order.", "The gradients are those of the magnetic state, whose order, uneven filling of the orbitals or slight distortion can give a site a gradient or an asymmetry that the structure's symmetry forbids. Where it makes a site's atoms differ, the largest is given. An NQR line leaves out the hyperfine field of that order, which would split it."], "caution": "The crystal's structure or ground state is in some doubt; see the notes after the results.", "values": {"sites": {"Sc1": {"Vzz_1e21_V_per_m2": 1.09, "asymmetry": 0.5, "isotope": "45Sc", "quadrupole_coupling_size_MHz": 5.78, "highest_NQR_line_MHz": 1.21}, "Sc2": {"Vzz_1e21_V_per_m2": 1.09, "asymmetry": 0.38, "isotope": "45Sc", "quadrupole_coupling_size_MHz": 5.79, "highest_NQR_line_MHz": 1.22}, "Sc3": {"Vzz_1e21_V_per_m2": -1.24, "asymmetry": 0.43, "isotope": "45Sc", "quadrupole_coupling_size_MHz": 6.59, "highest_NQR_line_MHz": 1.38}, "Sc4": {"Vzz_1e21_V_per_m2": -0.22, "asymmetry": 0.8, "isotope": "45Sc", "quadrupole_coupling_size_MHz": 1.15, "highest_NQR_line_MHz": 0.23}, "Cu": {"Vzz_1e21_V_per_m2": 4.45, "asymmetry": 0.19, "Vzz_axis": "along a", "isotope": "63Cu", "quadrupole_coupling_size_MHz": 23.6, "highest_NQR_line_MHz": 11.9}, "Ga1": {"Vzz_1e21_V_per_m2": 7.76, "asymmetry": 0.12, "isotope": "69Ga", "quadrupole_coupling_size_MHz": 32.1, "highest_NQR_line_MHz": 16.1}, "Ga2": {"Vzz_1e21_V_per_m2": 3.93, "asymmetry": 0.32, "isotope": "69Ga", "quadrupole_coupling_size_MHz": 16.3, "highest_NQR_line_MHz": 8.26}, "Ga3": {"Vzz_1e21_V_per_m2": 4.23, "asymmetry": 0.56, "isotope": "69Ga", "quadrupole_coupling_size_MHz": 17.5, "highest_NQR_line_MHz": 9.19}}}, "structure": {"cell": {"a": 3.506, "b": 4.137, "c": 10.479}, "sites": [["Sc", "1a", 0, 0, 0], ["Sc", "1b", 0, 0.5, 0.3105], ["Sc", "1c", 0.5, 0, 0.5147], ["Sc", "1d", 0.5, 0.5, 0.8029], ["Cu", "1a", 0, 0, 0.7302], ["Ga", "1b", 0, 0.5, 0.5847], ["Ga", "1c", 0.5, 0, 0.233], ["Ga", "1d", 0.5, 0.5, 0.081]], "relaxed_in": "r²SCAN", "starting_structure": "a calculated one from the Alexandria database"}, "ground_state": {"method": "r²SCAN", "program": "dft", "energy_above_hull_meV_per_atom": 53, "magnetic_order": "ferromagnetic", "kind_of_order_is_decided_in_this_method": false}, "notes_on_the_results": {"notes": ["By Löwdin's projections, Cu's d orbitals hold 9.66 electrons, and dxy + dx²−y² − (dxz + dyz)/2 − dz² is −0.03, with z along the axis of Vzz. These counts move charge from anions to cations, so they compare only between sites with like neighbours, and to about 0.03 electron. A positive imbalance makes Vzz more positive, but uneven p orbitals, which aren't counted, often outweigh it.", "At Sc1, Sc2, Sc3, Sc4, Ga1, Ga2 and Ga3, a coarser mesh of k-points may change the gradient by up to a quarter, or by 0.04 × 10²¹ V/m² where it is small.", "The remaining notes are on the crystal's structure and ground state.", "Another structure of this formula, one from Alexandria in space group R-3m, lies 5 meV per atom below the crystal.", "The magnetic order is undecided, since a rougher run with opposed spins, which are slight within the atomic spheres, ended near or below parallel spins and wasn't followed up. DFT often gives a metal weak moments that the real one lacks, so this one's may not be real."]}, "run_times": {"this_property": ["r²SCAN single point with electric field gradients, 2 runs (8 atoms, spin-polarised): 85 s (1,152 k-points) and 2.5 min (2,652 k-points) on 16 vCPUs (AMD EPYC).", "r²SCAN single point (8 atoms, 560 k-points, spin-polarised): 52 s on 16 vCPUs (AMD EPYC).", "Together these used 76 vCPU-minutes."]}}